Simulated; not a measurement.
{"formula": "NdBi2O4Cl", "space_group": "P4/mmm", "property": "large polarons", "method": {"name": "r²SCAN, by Fröhlich's model and Feynman's solution of it, from the band masses, the Born charges and the vibrations at Γ", "program": "our DFT code", "known_error": "In our tests on six simple semiconductors and halides, the electrons' coupling lay within 20% of the value that follows from measurements in five (listed by Devreese, arXiv:cond-mat/0004497) and was half of it in CuCl (whose measured phonon we took from memory), and holes, edges of d or f bands and compounds of Pb, Bi or Po weren't tested; none of those tests used our PAW files with 4f in the core."}, "notes": ["Spin–orbit coupling is left out. Where an edge is made of the levels of Bi, other than s levels, it can change that carrier's mass severalfold, and the other values change with the mass.", "With 4f held in the core, the band edges are those of the other electrons, and the real crystal may have a 4f level between them.", "Masses are in electron masses, at the polar phonons' energy from each band edge, and α is the Fröhlich coupling. The model leaves out short-range forces, which can trap a carrier whatever its α.", "Here k is in the reciprocal vectors of the cell that is given.", "The remaining notes are on the crystal's structure and ground state.", "Nd is calculated as trivalent, with its 4f electrons held in the core, so their moment and levels are left out. Its PAW file is pslibrary's, regenerated with an added f projector that was set by agreement with VASP.", "The gap in r²SCAN is typically 20 to 30% too narrow, by our tests.", "With spin–orbit coupling a gap in r²SCAN is usually too narrow, so it needn't be nearer the real one than the gap without.", "The ground state's values with spin–orbit coupling are our DFT code's without it, plus the changes that VASP finds in r²SCAN, since our DFT code can't add it with our PAW files that hold 4f electrons in the core."], "caution": "The crystal's structure or ground state is in some doubt; see the notes after the results.", "structure": {"cell": {"a": 3.925, "c": 9.087}, "sites": [["Nd", "1a", 0, 0, 0], ["Bi", "2h", 0.5, 0.5, 0.281], ["O", "4i", 0, 0.5, 0.1621], ["Cl", "1b", 0, 0, 0.5]], "relaxed_in": "r²SCAN", "starting_structure": "a measured one from the Crystallography Open Database"}, "values": {"electron_frohlich_coupling": 1.59, "electron_polaron_binding_meV": 73, "electron_polaron_mass_m_e": 0.4, "hole_frohlich_coupling": 3.27, "hole_polaron_binding_meV": 154, "hole_polaron_mass_m_e": 2.6, "mean_longitudinal_polar_phonon_meV": 45}, "ground_state": {"method": "r²SCAN", "program": "our DFT code", "energy_above_hull_meV_per_atom": 0, "magnetic_order_without_4f_moments": "none"}, "notes_on_the_results": {"notes": ["ε∞ is 5.17 and ε₀ is 30.2, and 1/ε∞ − 1/ε₀, as a mean over directions, is 0.159. The longitudinal polar modes that screen most lie between 15 and 65 meV. One mean stands for them only roughly.", "Electrons, at Γ: the conductivity mass is 0.30, and α uses ⟨√m⟩² = 0.31. Summed over the polar modes, α is 1.59, and with a mean phonon of 45 meV the length √(ħ/2mω) is 16.7 Å. The polaron is bound by 72.9 meV, and its mass is 0.40.", "Holes, at R: the conductivity mass is 1.1, and α uses ⟨√m⟩² = 1.3. Summed over the polar modes, α is 3.27, and with a mean phonon of 45 meV the length √(ħ/2mω) is 8.1 Å. The polaron is bound by 154 meV, and its mass is 2.6. With the band's anisotropy, the coupling is taken to add to the polaron's mass as α = 3.91 would in a round band. By direction and band, the masses run from about 0.53 to 4.2 or more, so one mass stands for them only roughly. Another valley at a point near k = (0.24, 0, 0), 0.15 eV further from the gap, is left out.", "The remaining notes are on the crystal's structure and ground state.", "The ground state's band edges weren't searched for again with spin–orbit coupling, so its gap with that may be too wide."]}, "run_times": {"this_property": ["Our DFT code, r²SCAN DFPT Γ-point phonons, permittivity and Born charges with their ground state (8 atoms, 100 k-points, 400-point k-mesh for the field's response in a reduced basis, 1,176-point k-mesh for the sum of the electric susceptibility): 1.9 min on 16 vCPUs (AMD EPYC).", "Our DFT code, r²SCAN single point with band energies, 5 runs (8 atoms, 64 k-points): from 5 s (bands at 49 k-points) to 10 s (bands at 56 k-points) on 4 vCPUs (AMD EPYC), summing to 38 s.", "Together these used 33 vCPU-minutes."]}}